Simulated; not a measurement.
{"formula": "K2Tl3InBr6", "space_group": "C2/m", "property": "orbital make-up of the electronic states", "method": {"name": "r²SCAN+rVV10, with Löwdin's projections of the states", "program": "our DFT code", "known_error": "In our tests on 61 crystals, our DFT code and VASP agreed within 0.05 eV on a centre and 1 point on a share nine times in ten, but another choice of orbitals often changes a share by 10 to 60% of itself, and typically moves a centre by 0.1 eV, or by 0.3 for an early metal's d and 0.7 for a metal's p."}, "notes": ["Our DFT code projects the states on free atoms' orbitals, made orthogonal by Löwdin's method, and our own script averages over energy, so counts and shares are approximate.", "A shell's centre is the mean energy of the middle 80% of its filled states, over all its element's atoms, and its marks are the means around their 10% and 90% points. Its count includes its share of the bonds, so a formally empty shell has one too.", "Energies are from the valence-band top, and states are counted down to −17 eV. A shell may have gaps between its marks, so its centre is a mean and needn't be a level. Weight in a distant band can pull a mark far out, and the centre too.", "The shares of the highest filled and the lowest empty state are means over any states that are degenerate with them. Those within 0.3 eV can differ, since a flatter band nearby can outweigh that state.", "The rest of the states lies in shells that aren't named, such as most elements' outer s, or in no orbital, as between the atoms. Most metals' empty p shells aren't projected on, so their neighbours' counts and shares take in part of that weight.", "These states are calculated without spin–orbit coupling, which would split Br 4p, In 5p and Tl 6p.", "The remaining notes are on the crystal's structure and ground state.", "Without spin–orbit coupling, the gap in r²SCAN+rVV10 of a halide of Tl or Pb is typically about 10% too narrow.", "With spin–orbit coupling a gap in r²SCAN+rVV10 is usually too narrow, so it needn't be nearer the real one than the gap without."], "structure": {"cell": {"a": 20.283, "b": 4.631, "c": 9.337, "beta": 103.44}, "sites": [["K", "4i", 0.3331, 0, 0.1658], ["Tl", "2a", 0, 0, 0], ["Tl", "4i", 0.3339, 0, 0.6663], ["In", "2c", 0, 0, 0.5], ["Br", "4i", 0.167, 0, 0.5897], ["Br", "4i", 0.1682, 0, 0.0806], ["Br", "4i", 0.4971, 0, 0.2504]], "relaxed_in": "r²SCAN+rVV10", "starting_structure": "a calculated one from the Alexandria database"}, "values": {"filled_shells": {"K 3p": {"electrons_per_atom": 6.0, "centre_eV": -13.17, "lower_mark_eV": -13.3, "upper_mark_eV": -13.1}, "Tl 6s": {"electrons_per_atom": 2.0, "centre_eV": -4.27, "lower_mark_eV": -5.3, "upper_mark_eV": -1.2}, "Tl 6p": {"electrons_per_atom": 0.8, "centre_eV": null, "lower_mark_eV": null, "upper_mark_eV": -2.1}, "In 5s": {"electrons_per_atom": 1.9, "centre_eV": -2.52, "lower_mark_eV": -4.5, "upper_mark_eV": -0.3}, "In 5p": {"electrons_per_atom": 0.8, "centre_eV": null, "lower_mark_eV": null, "upper_mark_eV": -1.8}, "Br 4p": {"electrons_per_atom": 5.5, "centre_eV": -2.37, "lower_mark_eV": -3.7, "upper_mark_eV": -1.4}}, "shares_within_0.3_eV_of_the_valence_band_top_percent": {"Br 4p": 50, "In 5s": 36, "Tl 6s": 8, "Tl 6p": 3, "In 5p": 1, "the rest": 2}, "shares_within_0.3_eV_of_the_conduction_band_bottom_percent": {"Tl 6p": 47, "In 5p": 34, "Br 4p": 4, "the rest": 13}, "shares_of_the_highest_filled_state_percent": {"Br 4p": 52, "In 5s": 36, "Tl 6s": 10, "Tl 6p": 1, "the rest": 1}, "shares_of_the_lowest_empty_state_percent": {"Tl 6p": 48, "In 5p": 35, "Br 4p": 2, "the rest": 14}}, "ground_state": {"method": "r²SCAN+rVV10", "program": "our DFT code", "energy_above_hull_meV_per_atom": 31, "magnetic_order": "none"}, "notes_on_the_results": {"notes": ["Part of Tl 6p lies far down, among the s bands, which pull its lower mark down to −14.7 eV, and can pull its centre too, which comes out at −4.48 eV, so neither is given as a value.", "Part of In 5p lies far down, among the s bands, which pull its lower mark down to −14.7 eV, and can pull its centre too, which comes out at −4.31 eV, so neither is given as a value.", "The highest energy at which K 3p holds most of the states is −13.04 eV, and the next band begins 2.25 eV above that."]}, "run_times": {"this_property": ["Our DFT code, r²SCAN+rVV10 single point with density of states (12 atoms, 108 k-points, 864-point k-mesh for the density of states): 79 s on 16 vCPUs (Intel Xeon)."]}}